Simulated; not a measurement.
{"formula": "Cs3Na2YF9", "space_group": "P-3m1", "property": "relaxed structure and formation energy", "method": {"name": "r²SCAN", "program": "dft", "known_error": "On oxides and halides in our tests, it missed measured formation enthalpies by 0.07 eV per atom and volumes by 1% on average. Its competing phases and elements may have used any of our builds. Put on one zero, their energies agreed within 0.13 meV per atom in nine of ten, but about one magnetic run in fifty ended in another state."}, "notes": ["A learned potential took the relaxation's first steps, and DFT finished it. No distortion of lower symmetry was looked for, except any that an order of spins or orbitals brings, so the crystal may be unstable against one.", "The hull is built from a list of measured and predicted phases of these elements, in the same method. Most of those were relaxed by a learned potential and then loosely by DFT, which in a few left the potential's cell as it was.", "In our tests the cohesive energies of 22 transition metals missed by 0.4 eV per atom on average, and a compound carries its elements' errors in proportion.", "The states at the Fermi level are averaged over about 0.1 eV.", "A label such as Cs1 counts that element's sites, in the structure's order.", "The formation energy is relative to bcc Cs, bcc Na, hcp Y (ferromagnetic in r²SCAN, unlike the real metal; the moments lower that metal by about 40 meV per Y atom) and F₂ molecules.", "Our list of phases has no other structure of this formula, so none was compared.", "r²SCAN can give a metal moments that are too large, or that the real one lacks, and can choose the wrong order."], "caution": "Some of these results are doubtful; see the notes after them.", "values": {"formation_energy_eV_per_atom": -3.166, "energy_above_hull_meV_per_atom": 38, "cohesive_energy_eV_per_atom": 4.25, "band_gap_eV": 0.0, "states_at_fermi_level_per_eV_per_atom": 0.37, "unenhanced_sommerfeld_coefficient_mJ_per_K2_per_mol_of_atoms": 0.87, "density_g_per_cm3": 4.25, "volume_Å3_per_atom": 18.36, "magnetic_order": "ferromagnetic", "kind_of_order_is_decided_in_this_method": false, "net_moment_μB_per_formula_unit": 1.0, "dimensions_of_bonding": 3, "is_polar": false, "nearest_neighbours_Å": {"Y–F": 2.17, "Na–F": 2.26, "Cs–F": 3.13}, "neighbours": {"Cs1": "12 F (6 at 3.16 and 6 at 3.25 Å) [CsF₁₂ cuboctahedron]", "Cs2": "12 F (3 at 3.13, 6 at 3.16 and 3 at 3.29 Å) [CsF₁₂ cuboctahedron]", "Na": "6 F (3 at 2.26 and 3 at 2.34 Å) [NaF₆ octahedron, angles 85 to 92°]", "Y": "6 F at 2.17 Å [YF₆ octahedron]", "F1": "2 Na at 2.34 Å (180° apart) and 4 Cs (2 at 3.13 and 2 at 3.16 Å)", "F2": "1 Y at 2.17 Å, 1 Na at 2.26 Å and 4 Cs (2 at 3.16, 1 at 3.25 and 1 at 3.29 Å)"}, "shortest_distances_of_other_pairs_Å": {"Cs–Na": 3.8, "Cs–Y": 3.92}, "lowest_mixture_of_other_formulas": [{"formula": "Cs2NaYF6", "space_group": "Fm-3m", "share_of_atoms": 0.667, "formation_energy_eV_per_atom": -3.602, "structure_is_from": "the Materials Project"}, {"formula": "CsF2", "space_group": "I4/mmm", "share_of_atoms": 0.2, "formation_energy_eV_per_atom": -2.049, "structure_is_from": "Alexandria"}, {"formula": "NaF", "space_group": "Fm-3m", "share_of_atoms": 0.133, "formation_energy_eV_per_atom": -2.951, "structure_is_from": "the Materials Project"}], "energy_above_that_mixture_meV_per_atom": 38}, "structure": {"cell": {"a": 6.313, "c": 7.979}, "sites": [["Cs", "1a", 0, 0, 0], ["Cs", "2d", "1/3", "2/3", 0.3197], ["Na", "2d", "1/3", "2/3", 0.8164], ["Y", "1b", 0, 0, 0.5], ["F", "3e", 0.5, 0, 0], ["F", "6i", 0.1615, 0.8385, 0.6581]], "relaxed_in": "r²SCAN", "before_relaxation": {"source": "a calculated one from the Alexandria database", "space_group": "P-3m1", "cell": {"a": 6.445, "c": 8.077}, "sites": [["Cs", "1a", 0, 0, 0], ["Cs", "2d", "1/3", "2/3", 0.3151], ["Na", "2d", "1/3", "2/3", 0.8176], ["Y", "1b", 0, 0, 0.5], ["F", "3e", 0.5, 0, 0], ["F", "6i", 0.16, 0.84, 0.6581]]}}, "notes_on_the_results": {"notes": ["Through its 6 F, Na shares corners with 3 Na (Na–F–Na 180°) and 3 Y. Through its 6 F, Y shares corners with 6 Na. That count leaves out Cs.", "The magnetic order is undecided, since the lowest states are too close to rank with confidence.", "Its Fermi level lies about 0.1 eV below a gap of about 7.8 eV, with 1 hole between them for every 15 atoms. The crystal's carriers and moments are those of holes in its anions' p bands. A functional without exact exchange spreads such holes too far, and so can a hybrid on the same symmetric structure. A real crystal would probably trap them, on single anions or in bonds between two, and not be a magnetic metal."]}, "run_times": {"relaxation_and_ground_state": ["The learned potential PET-MAD, first guess at the structure, which DFT may not use (15 atoms): 10 s on 4 vCPUs (Intel Xeon).", "r²SCAN single point, 4 runs (15 atoms): from 9 s (36 k-points, spin-polarised) to 23 s (144 k-points, spin-polarised, light settings) on 4 vCPUs (Intel Xeon), summing to 60 s.", "r²SCAN single point, 8 runs (spin-polarised): from 13 s (15 atoms, 100 k-points, light settings) to 2.2 min (30 atoms, 72 k-points, light settings) on 16 vCPUs (Intel Xeon), summing to 5.7 min.", "r²SCAN relaxation, 2 runs (15 atoms, 144 k-points, spin-polarised): 20 s (5 steps) and 24 s (7 steps) on 16 vCPUs (Intel Xeon).", "r²SCAN single point with band energies, 2 runs (15 atoms, 486 k-points, spin-polarised): 15 s (bands at 18 k-points) and 31 s (bands at 117 k-points) on 16 vCPUs.", "Together these used 2.0 vCPU-hours."]}}